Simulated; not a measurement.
{"series": "Monolayers with V on the site of a cation beside Cl on the site of an anion", "what_changes": "the host", "about": "These values are gathered from the members' own records, and the series may have further members that aren't given here. A pair of members is compared in the methods that have both. The methods disagree on it if two put it in opposite orders, each by more than any stated margin, and it's otherwise too close to tell if one is within that margin. Signs are counted likewise. A percentage is null where the mean size is within the margin. Agreement between methods doesn't show that they're right.", "quantities": [{"quantity": "the neutral defect's formation energy, with every element from its own phase, in eV", "methods_and_checks": ["Plane-wave DFT, of single defects or pairs in free-standing monolayers, in cells of 72 to 252 sites at Γ, with no spin–orbit coupling. Each charge's lowest shape and spin was searched for, and charged cells are corrected to a lone defect. HSE06, r²SCAN+rVV10 and rev-vdW-DF2 are relaxed on their own lattices. The screened hybrid, whose exact exchange follows the sheet's screening, is a single point on HSE06's structure. X_Y is X on a site of Y, v a vacancy, ad an adatom and i an interstitial. The levels missed their lab check, by about 15% of the gap against 12 that were measured on substrates, and ordered those no better than chance. HSE06's type of doping was right in 24 of 26 cases. No formation energy was checked against a measurement."], "members": [{"member": "V_Mo–Cl_S in MoS₂", "note": "Its reservoir is a metal that HSE06 suits poorly.", "HSE06": -0.2, "r²SCAN+rVV10": -0.48, "rev-vdW-DF2": -0.31}, {"member": "V_W–Cl_S in WS₂", "note": "Its reservoir is a metal that HSE06 suits poorly.", "HSE06": -0.23, "r²SCAN+rVV10": -0.54, "rev-vdW-DF2": -0.36}, {"member": "V_W–Cl_Se in WSe₂", "note": "Its reservoir is a metal that HSE06 suits poorly.", "HSE06": -0.62, "r²SCAN+rVV10": -1.04, "rev-vdW-DF2": -0.9}, {"member": "V_Mo–Cl_Se in MoSe₂", "note": "Its reservoir is a metal that HSE06 suits poorly.", "HSE06": -0.38, "r²SCAN+rVV10": -0.73, "rev-vdW-DF2": -0.64}], "agreement": {"margin": 0.1, "all methods": {"on_each_member's_sign": {"agree": 4, "disagree": 0}, "on_each_pair's_order": {"agree": 5, "disagree": 0, "too_close_to_tell": 1}}, "r²SCAN+rVV10 against HSE06": {"on_each_member's_sign": {"agree": 4, "disagree": 0}, "on_each_pair's_order": {"agree": 5, "disagree": 0, "too_close_to_tell": 1}, "mean_difference": -0.34, "mean_absolute_difference_as_percent_of_the_mean_size": 95.1, "mean_absolute_difference_in_changes_between_members_as_percent_of_their_mean_size": 32.6}, "rev-vdW-DF2 against HSE06": {"on_each_member's_sign": {"agree": 4, "disagree": 0}, "on_each_pair's_order": {"agree": 5, "disagree": 0, "too_close_to_tell": 1}, "mean_difference": -0.195, "mean_absolute_difference_as_percent_of_the_mean_size": 54.5, "mean_absolute_difference_in_changes_between_members_as_percent_of_their_mean_size": 45.4}}}, {"quantity": "the (+1/0) level, in eV above the middle of each method's own gap", "methods_and_checks": ["Plane-wave DFT, of single defects or pairs in free-standing monolayers, in cells of 72 to 252 sites at Γ, with no spin–orbit coupling. Each charge's lowest shape and spin was searched for, and charged cells are corrected to a lone defect. HSE06, r²SCAN+rVV10 and rev-vdW-DF2 are relaxed on their own lattices. The screened hybrid, whose exact exchange follows the sheet's screening, is a single point on HSE06's structure. X_Y is X on a site of Y, v a vacancy, ad an adatom and i an interstitial. The levels missed their lab check, by about 15% of the gap against 12 that were measured on substrates, and ordered those no better than chance. HSE06's type of doping was right in 24 of 26 cases. No formation energy was checked against a measurement."], "members": [{"member": "V_Mo–Cl_S in MoS₂", "note": "HSE06's gap is 2.22 eV.", "HSE06": -1.22, "screened hybrid": -1.21, "r²SCAN+rVV10": -1.14, "rev-vdW-DF2": -1.16}, {"member": "V_W–Cl_S in WS₂", "note": "HSE06's gap is 2.36 eV.", "HSE06": -1.36, "screened hybrid": -1.35, "r²SCAN+rVV10": -1.27}, {"member": "V_W–Cl_Se in WSe₂", "note": "HSE06's gap is 2.08 eV.", "HSE06": -1.19, "screened hybrid": -1.21}, {"member": "V_Mo–Cl_Se in MoSe₂", "note": "HSE06's gap is 1.98 eV.", "HSE06": -1.07, "screened hybrid": -1.09, "r²SCAN+rVV10": -1.03}], "agreement": {"margin": 0.1, "all methods": {"on_each_member's_sign": {"agree": 4, "disagree": 0}, "on_each_pair's_order": {"agree": 5, "disagree": 0, "too_close_to_tell": 1}}, "screened hybrid against HSE06": {"on_each_member's_sign": {"agree": 4, "disagree": 0}, "on_each_pair's_order": {"agree": 5, "disagree": 0, "too_close_to_tell": 1}, "mean_difference": -0.005, "mean_absolute_difference_as_percent_of_the_mean_size": 1.2, "mean_absolute_difference_in_changes_between_members_as_percent_of_their_mean_size": 13.3}, "r²SCAN+rVV10 against HSE06": {"on_each_member's_sign": {"agree": 3, "disagree": 0}, "on_each_pair's_order": {"agree": 3, "disagree": 0}, "mean_difference": 0.07, "mean_absolute_difference_as_percent_of_the_mean_size": 5.8, "mean_absolute_difference_in_changes_between_members_as_percent_of_their_mean_size": 17.2}}}, {"quantity": "the (0/-1) level, in eV above the middle of each method's own gap", "methods_and_checks": ["Plane-wave DFT, of single defects or pairs in free-standing monolayers, in cells of 72 to 252 sites at Γ, with no spin–orbit coupling. Each charge's lowest shape and spin was searched for, and charged cells are corrected to a lone defect. HSE06, r²SCAN+rVV10 and rev-vdW-DF2 are relaxed on their own lattices. The screened hybrid, whose exact exchange follows the sheet's screening, is a single point on HSE06's structure. X_Y is X on a site of Y, v a vacancy, ad an adatom and i an interstitial. The levels missed their lab check, by about 15% of the gap against 12 that were measured on substrates, and ordered those no better than chance. HSE06's type of doping was right in 24 of 26 cases. No formation energy was checked against a measurement."], "members": [{"member": "V_Mo–Cl_S in MoS₂", "note": "HSE06's gap is 2.22 eV.", "HSE06": 0.86, "screened hybrid": 1.04, "r²SCAN+rVV10": 1.08, "rev-vdW-DF2": 1.16}, {"member": "V_W–Cl_S in WS₂", "note": "HSE06's gap is 2.36 eV.", "HSE06": 0.72, "screened hybrid": 0.89, "r²SCAN+rVV10": 0.97, "rev-vdW-DF2": 1.11}, {"member": "V_W–Cl_Se in WSe₂", "note": "HSE06's gap is 2.08 eV.", "HSE06": 0.53, "screened hybrid": 0.72, "r²SCAN+rVV10": 0.82, "rev-vdW-DF2": 0.99}, {"member": "V_Mo–Cl_Se in MoSe₂", "note": "HSE06's gap is 1.98 eV.", "HSE06": 0.63, "screened hybrid": 0.85, "r²SCAN+rVV10": 0.91, "rev-vdW-DF2": 1.01}], "agreement": {"margin": 0.1, "all methods": {"on_each_member's_sign": {"agree": 4, "disagree": 0}, "on_each_pair's_order": {"agree": 3, "disagree": 0, "too_close_to_tell": 3}}, "screened hybrid against HSE06": {"on_each_member's_sign": {"agree": 4, "disagree": 0}, "on_each_pair's_order": {"agree": 4, "disagree": 0, "too_close_to_tell": 2}, "mean_difference": 0.19, "mean_absolute_difference_as_percent_of_the_mean_size": 27.7, "mean_absolute_difference_in_changes_between_members_as_percent_of_their_mean_size": 14.8}, "r²SCAN+rVV10 against HSE06": {"on_each_member's_sign": {"agree": 4, "disagree": 0}, "on_each_pair's_order": {"agree": 4, "disagree": 0, "too_close_to_tell": 2}, "mean_difference": 0.26, "mean_absolute_difference_as_percent_of_the_mean_size": 38.0, "mean_absolute_difference_in_changes_between_members_as_percent_of_their_mean_size": 22.2}, "rev-vdW-DF2 against HSE06": {"on_each_member's_sign": {"agree": 4, "disagree": 0}, "on_each_pair's_order": {"agree": 3, "disagree": 0, "too_close_to_tell": 3}, "mean_difference": 0.383, "mean_absolute_difference_as_percent_of_the_mean_size": 55.8, "mean_absolute_difference_in_changes_between_members_as_percent_of_their_mean_size": 45.4}}}]}